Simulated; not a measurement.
{"formula": "CdZn2O3", "space_group": "Cc", "property": "surface energy and band edges", "of": {"face": "(3 3 -1)", "terminations": ["O, with CdZn2O at 0.15 Å beneath it as cut", "O, with CdZn2O at 0.12 Å beneath it as cut"]}, "method": {"name": "r²SCAN on a slab, with HSE06 for the band edges that are marked so", "program": "dft", "known_error": "In our tests on ten faces, ionisation energies were on average 0.4 eV off in HSE06 and 0.8 in r²SCAN, and up to 1.1 and 1.7 too low (MgO), and seven faces' affinities 0.3 and 0.4 eV off on average, and up to 0.9 and 1.2; the surface energy is untested."}, "notes": ["The cut breaks 8.5 Zn–O (1.96 to 1.99 Å) and 4.2 Cd–O (2.19 Å) bonds per nm², for the two new faces together.", "The slab's two sides differ, so its energy and stress are their means, and any pair of numbers is in the order of the terminations.", "The slab is bare and stoichiometric. A learned potential (PET-OMat) chose its cut and starting positions, from which r²SCAN relaxed it, with its middle held. A reconstruction may have been missed.", "The remaining notes are on the crystal's structure and ground state.", "The gap of an oxide of Zn, Cd, In or tetravalent Sn in r²SCAN is often half the real one."], "values": {"mean_surface_energy_J_per_m2": 1.05, "ionisation_energy_eV": [6.01, 5.96], "electron_affinity_eV": [5.44, 5.39], "ionisation_energy_hse06_eV": [6.77, 6.71], "electron_affinity_hse06_eV": [5.05, 4.99], "mean_tensile_surface_stress_averaged_over_directions_N_per_m": -0.8, "outer_atoms_move_out_from_slab_middle_A": [{"O": {"least": -0.08, "greatest": 0.02}}, {"O": -0.03}]}, "structure": {"cell": {"a": 5.761, "b": 10.081, "c": 5.713, "beta": 108.58}, "sites": [["Cd", "4a", 0, 0.0876, 0], ["Zn", "4a", 0.0004, 0.4176, 0.0068], ["Zn", "4a", 0.0017, 0.2558, 0.508], ["O", "4a", 0.0987, 0.4189, 0.3716], ["O", "4a", 0.1405, 0.2671, 0.8741], ["O", "4a", 0.1429, 0.0986, 0.403]], "relaxed_in": "r²SCAN", "starting_structure": "a calculated one from the Alexandria database", "slab": {"atoms": 120, "thickness_A": 16.7, "surface_cell": {"a": 5.81, "b": 16.25, "gamma": 90.5}}}, "ground_state": {"method": "r²SCAN", "program": "dft", "energy_above_hull_meV_per_atom": 47, "magnetic_order": "none"}, "run_times": {"this_property": ["The learned potential PET-OMat, first guess at the structure, which DFT may not use (12 atoms): 8 s on 4 vCPUs (AMD EPYC).", "The learned potential PET-OMat, screening and relaxations of candidate slabs, 5 runs (at most 128 atoms): from 52 s (1 face) to 9.1 min (14 faces) on 16 vCPUs, summing to 16 min.", "r²SCAN relaxation in a fixed cell, 4 runs (cell with vacuum): from 32 s (36 atoms, 16 k-points, 3 steps) to 3.1 min (120 atoms, 8 k-points, 5 steps) on 16 vCPUs (AMD EPYC), summing to 6.1 min.", "r²SCAN single point, 19 runs: from 27 s (84 atoms, 3 k-points, cell with vacuum) to 12 min (120 atoms, 56 k-points, cell with vacuum) on 16 vCPUs (AMD EPYC), summing to 44 min.", "r²SCAN single point, 6 runs: from 19 s (12 atoms, 175 k-points) to 43 s (36 atoms, 9 k-points, cell with vacuum) on 4 vCPUs, summing to 3.1 min.", "r²SCAN single point with band energies, 2 runs (cell with vacuum): 96 s (48 atoms, 25 k-points, bands at 38 k-points) and 5.7 min (120 atoms, 10 k-points, bands at 22 k-points) on 16 vCPUs (AMD EPYC).", "r²SCAN single point with band energies (12 atoms, 5×5×5 k-mesh, bands at 1 k-point): 14 s on 4 vCPUs (AMD EPYC).", "HSE06 single point (12 atoms, 5×5×5 k-mesh): 27 s on 16 vCPUs (AMD EPYC).", "HSE06 single point, 2 runs (cell with vacuum): 5.7 min (36 atoms, 9 k-points) and 42 min (84 atoms, 3 k-points) on 16 vCPUs (AMD EPYC).", "Together these used 32 vCPU-hours.", "These runs were for 7 cuts of its faces together."]}}